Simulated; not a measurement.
{"formula": "ScNb4Te8", "space_group": "P6_3/mmc", "property": "band gap", "method": {"name": "HSE06, without phonons or spin–orbit coupling, but for the values that name the coupling", "program": "dft", "known_error": "In our tests HSE06 closed several narrow gaps, of up to 0.3 eV, and an optical one of 0.75 eV. A zero can also be false where the real crystal has a lower symmetry."}, "notes": ["The calculation keeps the crystal's symmetry, so it could miss a gap that needs orbitals or charges to order, or atoms to pair."], "values": {"band_gap_eV": 0.0, "band_gap_with_spin_orbit_eV": 0.0}, "structure": {"cell": {"a": 7.471, "c": 14.268}, "sites": [["Sc", "2a", 0, 0, 0], ["Nb", "2b", 0, 0, 0.25], ["Nb", "6h", 0.4882, 0.9764, 0.25], ["Te", "4f", "1/3", "2/3", 0.1159], ["Te", "12k", 0.1703, 0.3406, 0.6271]], "relaxed_in": "r²SCAN+rVV10", "starting_structure": "a guess, made by putting other elements into another crystal's structure, and relaxing or resizing it with learned potentials"}, "ground_state": {"method": "r²SCAN+rVV10", "program": "dft", "energy_above_hull_meV_per_atom": 0, "band_gap_eV": 0.0, "band_gap_with_spin_orbit_eV": 0.0, "magnetic_order": "none"}, "notes_on_the_results": {"notes": ["When HSE06 is made self-consistent with spin–orbit coupling, there is still no gap."]}, "run_times": {"this_property": ["HSE06 single point with band energies (26 atoms, 32 k-points, bands at 4 k-points): 1.9 min on 32 vCPUs (Intel Xeon).", "HSE06 single point (26 atoms, 32 k-points): 55 s on 32 vCPUs (Intel Xeon).", "r²SCAN+SOC single point with band energies (26 atoms, 75 k-points, with a search for the band edges over many further k-points): 60 s on 16 vCPUs (Intel Xeon).", "HSE06+SOC single point with band energies (26 atoms, 32 k-points, bands at 3 k-points): 54 min on 16 vCPUs (Intel Xeon).", "r²SCAN single point (26 atoms, 18 k-points): 17 s on 4 vCPUs (Intel Xeon).", "r²SCAN single point (26 atoms, 196 k-points): 10 s on 16 vCPUs (AMD EPYC).", "r²SCAN single point with band energies (26 atoms, 81 k-points, bands at 56 k-points): 20 s on 16 vCPUs (AMD EPYC).", "Together these used 16 vCPU-hours."]}}